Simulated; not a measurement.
{"formula": "Nb2O5", "space_group": "C2/m", "property": "a calculation that gave no result", "of": {"calculation": "the vibrations' shifts with pressure"}, "method": {"name": "the vibrations' shifts with pressure, for the crystal as relaxed in r²SCAN", "program": "dft"}, "notes": ["The remaining notes are on the crystal's structure and ground state.", "The gap in r²SCAN is typically 20 to 30% too narrow, by our tests."], "structure": {"cell": {"a": 28.752, "b": 3.8, "c": 17.712, "beta": 125.08}, "sites": [["Nb", "4i", 0.0203, 0, 0.3707], ["Nb", "4i", 0.0613, 0, 0.1015], ["Nb", "4i", 0.0751, 0, 0.9024], ["Nb", "4i", 0.1122, 0, 0.6332], ["Nb", "4i", 0.1548, 0, 0.3714], ["Nb", "4i", 0.2079, 0, 0.9021], ["Nb", "4i", 0.2476, 0, 0.6325], ["Nb", "4i", 0.3417, 0, 0.8994], ["O", "4i", 0.015, 0, 0.9403], ["O", "4i", 0.0246, 0, 0.7828], ["O", "4i", 0.0522, 0, 0.6481], ["O", "4i", 0.0652, 0, 0.5004], ["O", "4i", 0.0919, 0, 0.3687], ["O", "4i", 0.102, 0, 0.2238], ["O", "4i", 0.1298, 0, 0.0742], ["O", "4i", 0.1447, 0, 0.9132], ["O", "4i", 0.1689, 0, 0.7802], ["O", "4i", 0.1875, 0, 0.6371], ["O", "4i", 0.2082, 0, 0.5012], ["O", "4i", 0.23, 0, 0.3581], ["O", "4i", 0.2734, 0, 0.0615], ["O", "4i", 0.2855, 0, 0.9148], ["O", "4i", 0.3041, 0, 0.7764], ["O", "4i", 0.3311, 0, 0.6404], ["O", "4i", 0.3764, 0, 0.3557], ["O", "4i", 0.4114, 0, 0.0551], ["O", "4i", 0.4255, 0, 0.9113], ["O", "4i", 0.4808, 0, 0.6472]], "relaxed_in": "r²SCAN", "starting_structure": "a calculated one from the Materials Project"}, "ground_state": {"method": "r²SCAN", "program": "dft", "energy_above_hull_meV_per_atom": 0, "magnetic_order": "none"}, "notes_on_the_results": {"notes": ["No shifts with pressure are given, since the structure rearranges, with atoms moving by up to 0.13 Å."]}, "run_times": {"this_calculation": ["r²SCAN relaxation in a fixed cell, 7 runs (56 atoms, 80 k-points): from 63 s (5 steps) to 2.2 min (7 steps) on 16 vCPUs (AMD EPYC), summing to 12 min."]}}